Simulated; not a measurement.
{"formula": "Ca2RuN3", "space_group": "Cmce", "property": "relaxed structure and formation energy", "method": {"name": "r²SCAN", "program": "dft", "known_error": "On compounds other than oxides and halides in our tests, it missed measured formation enthalpies by 0.06 eV per atom and volumes by 1.6% on average. Its competing phases and elements may have used any of our builds. Put on one zero, their energies agreed within 0.13 meV per atom in nine of ten, but about one magnetic run in fifty ended in another state."}, "notes": ["The hull is built from a list of measured and predicted phases of these elements, in the same method. Most of those were relaxed by a learned potential and then loosely by DFT, which in a few left the potential's cell as it was.", "In our tests the cohesive energies of 22 transition metals missed by 0.4 eV per atom on average, and a compound carries its elements' errors in proportion.", "The states at the Fermi level are averaged over about 0.1 eV.", "A label such as Ca1 counts that element's sites, in the structure's order.", "The formation energy is relative to fcc Ca, hcp Ru and N₂ molecules.", "Our list of phases has no other structure of this formula, so none was compared."], "caution": "Some of these results are doubtful; see the notes after them.", "values": {"formation_energy_eV_per_atom": -0.573, "energy_above_hull_meV_per_atom": 109, "cohesive_energy_eV_per_atom": 4.71, "band_gap_eV": 0.0, "states_at_fermi_level_per_eV_per_atom": 0.44, "unenhanced_sommerfeld_coefficient_mJ_per_K2_per_mol_of_atoms": 1.04, "density_g_per_cm3": 4.26, "volume_Å3_per_atom": 14.51, "magnetic_order": "antiferromagnetic", "kind_of_order_is_decided_in_this_method": false, "net_moment_μB_per_formula_unit": 0.0, "dimensions_of_bonding": 3, "is_polar": false, "nearest_neighbours_Å": {"Ru–N": 1.86, "Ca–N": 2.33}, "neighbours": {"Ca1": "5 N at 2.33 to 2.78 Å [4 more N at 3.22 to 3.31 Å]", "Ca2": "7 N at 2.35 to 2.83 Å [distorted CaN₇ pentagonal bipyramid]", "Ru": "4 N (3 at 1.86 and 1 at 1.88 Å) [RuN₄ tetrahedron, angles 96 to 118°]", "N1": "2 Ru at 1.86 Å (144° apart) and 2 Ca at 2.56 Å", "N2": "1 Ru at 1.88 Å and 5 Ca at 2.35 to 2.78 Å", "N3": "1 Ru at 1.86 Å and 5 Ca (1 at 2.33, 2 at 2.55 and 2 at 2.83 Å)"}, "shortest_distances_of_other_pairs_Å": {"Ca–Ru": 2.98, "Ca–Ca": 3.43, "Ru–Ru": 3.53}, "lowest_mixture_of_other_formulas": [{"formula": "Ca3RuN3", "space_group": "Cmcm", "share_of_atoms": 0.778, "formation_energy_eV_per_atom": -0.874, "structure_is_from": "Alexandria"}, {"formula": "N2", "space_group": "Pa-3", "share_of_atoms": 0.167, "formation_energy_eV_per_atom": -0.016, "structure_is_from": "the Materials Project"}, {"formula": "Ru", "share_of_atoms": 0.056}], "energy_above_that_mixture_meV_per_atom": 109}, "structure": {"cell": {"a": 5.521, "b": 10.727, "c": 11.76}, "sites": [["Ca", "8f", 0, 0.0456, 0.1441], ["Ca", "8f", 0, 0.1365, 0.5762], ["Ru", "8f", 0, 0.2467, 0.3432], ["N", "8e", 0.25, 0.3006, 0.25], ["N", "8f", 0, 0.0723, 0.362], ["N", "8f", 0, 0.1544, 0.9726]], "relaxed_in": "r²SCAN", "before_relaxation": {"source": "a calculated one from the Materials Project", "space_group": "Cmce", "cell": {"a": 5.585, "b": 10.79, "c": 11.848}, "sites": [["Ca", "8f", 0, 0.0456, 0.1437], ["Ca", "8f", 0, 0.137, 0.5764], ["Ru", "8f", 0, 0.2467, 0.3431], ["N", "8e", 0.25, 0.3006, 0.25], ["N", "8f", 0, 0.0712, 0.3626], ["N", "8f", 0, 0.1547, 0.9736]]}}, "notes_on_the_results": {"notes": ["DFT reaches this structure both by itself and after a learned potential has taken the relaxation's first steps. No distortion of lower symmetry was looked for, except any that an order of spins or orbitals brings, so the crystal may be unstable against one.", "Through its 5 N, Ca1 shares edges with 7 Ca, and corners with 6 Ca (Ca–N–Ca 92 to 176°) and 5 Ru. Through its 7 N, Ca2 shares edges with 7 Ca and 4 Ru, and corners with 8 Ca and 1 Ru. Through its 4 N, Ru shares edges with 4 Ca, and corners with 6 Ca and 2 Ru (Ru–N–Ru 144°).", "The magnetic order is undecided, since the lowest states are too close to rank with confidence. DFT often gives a metal weak moments that the real one lacks, so this one's may not be real."]}, "run_times": {"relaxation_and_ground_state": ["The learned potential PET-MAD, first guess at the structure, which DFT may not use (24 atoms): 10 s on 4 vCPUs (AMD EPYC).", "r²SCAN single point, 2 runs (24 atoms, spin-polarised): 39 s (32 k-points) and 53 s (30 k-points) on 4 vCPUs (Intel Xeon).", "r²SCAN single point, 15 runs: from 15 s (24 atoms, 144 k-points, light settings) to 4.9 min (96 atoms, 36 k-points, spin-polarised, light settings) on 16 vCPUs, summing to 17 min.", "r²SCAN relaxation, 3 runs (spin-polarised): from 32 s (24 atoms, 48 k-points, 5 steps) to 87 s (48 atoms, 60 k-points, 6 steps) on 16 vCPUs (Intel Xeon), summing to 3.0 min.", "r²SCAN single point with band energies (48 atoms, 144 k-points, bands at 96 k-points, spin-polarised): 3.6 min on 16 vCPUs (Intel Xeon).", "Together these used 6.3 vCPU-hours."]}}